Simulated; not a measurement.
{"formula": "Ba6Y2Ti4O17", "space_group": "P6_3/mmc", "property": "lattice thermal conductivity", "of": {"temperature_K": 300}, "method": {"name": "harmonic phonons by finite displacements in r²SCAN", "program": "Our DFT code for the forces and phonopy 4.13 for the interpolation, with our own scripts for the force constants and sums", "known_error": "In our tests of r²SCAN, 11 of 136 crystals with a measured structure had an imaginary mode, and in 7 crystals whose lowest mode was at 20i to 73i cm⁻¹, VASP's lay within 9 cm⁻¹ of it."}, "notes": ["The remaining notes are on the crystal's structure and ground state.", "In a wide-gap oxide of Ti, V, Nb, Ta, Mo or W, the gap in r²SCAN is typically 0 to 15% below the measured edge of absorption, by our tests."], "caution": "Some of these results are doubtful; see the notes after them.", "structure": {"cell": {"a": 5.934, "c": 29.719}, "sites": [["Ba", "2a", 0, 0, 0], ["Ba", "2b", 0, 0, 0.25], ["Ba", "4f", "1/3", "2/3", 0.0897], ["Ba", "4f", "1/3", "2/3", 0.6843], ["Y", "4e", 0, 0, 0.1268], ["Ti", "4f", "1/3", "2/3", 0.2039], ["Ti", "4f", "1/3", "2/3", 0.5543], ["O", "4f", "1/3", "2/3", 0.005], ["O", "6h", 0.4819, 0.9638, 0.25], ["O", "12k", 0.1681, 0.3362, 0.5772], ["O", "12k", 0.1757, 0.3514, 0.1698]], "relaxed_in": "r²SCAN", "starting_structure": "a measured one from the Crystallography Open Database"}, "values": {"conductivity_W_per_m_K": null}, "ground_state": {"method": "r²SCAN", "program": "our DFT code", "energy_above_hull_meV_per_atom": 0, "magnetic_order": "none"}, "notes_on_the_results": {"notes": ["No conductivity was calculated, since the Boltzmann equation needs every phonon to be real.", "There are imaginary modes at 4 of the 4 wavevectors that were calculated. The lowest calculated mode is 70i cm⁻¹ at Γ. It has 58% of its kinetic energy on O and 41% on Ba, and moves the atoms mostly perpendicular to c. O moves furthest. So the crystal would distort at 0 K, unless zero-point motion prevents it. Heat can make such a structure stable, which harmonic phonons can't show."]}, "run_times": {"this_property": ["Our DFT code, r²SCAN single point, 94 runs: from 43 s (58 atoms, 72 k-points) to 9.3 min (116 atoms, 36 k-points) on 16 vCPUs, summing to 6.3 h.", "Our DFT code, r²SCAN DFPT permittivity and Born charges with their ground state (58 atoms, 16 k-points, further k-points of its own for the field's response): 75 s on 16 vCPUs (AMD EPYC).", "phonopy, phonon spectrum and thermal properties from given force constants (58 atoms): 17 s on 4 vCPUs (AMD EPYC).", "phonopy, phonon density of states from given force constants (58 atoms): 6 s on 4 vCPUs (AMD EPYC).", "Together these used 100 vCPU-hours."]}}